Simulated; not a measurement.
{"formula": "CuCd2GaSe4", "space_group": "I-42m", "property": "piezoelectric response", "method": {"name": "r²SCAN+rVV10, from the Berry phases and stresses of strained cells, the Born charges and the vibrations at Γ, at 0 K, with the response to a field in r²SCAN", "program": "dft", "known_error": "In our tests of r²SCAN on three crystals like wurtzite, d₃₃ was 2 to 20% from the measured one, and a soft crystal's coefficients, or those whose electrons' and atoms' parts largely cancel, can be much further off."}, "notes": ["The coefficients are the independent ones of one domain, in Voigt's notation, with x along a and y in the plane of a and b. e is for a held strain, and d for a free crystal.", "The remaining notes are on the crystal's structure and ground state.", "r²SCAN+rVV10 puts Cu's and Ag's filled d levels too high, so such a compound's gap is typically 0.6 to 1.1 eV too narrow, and can close."], "caution": "Some of these results are doubtful; see the notes after them.", "structure": {"cell": {"a": 5.802, "c": 11.782}, "sites": [["Cu", "2a", 0, 0, 0], ["Cd", "4d", 0, 0.5, 0.25], ["Ga", "2b", 0, 0, 0.5], ["Se", "8i", 0.2499, 0.2499, 0.3895]], "relaxed_in": "r²SCAN+rVV10", "starting_structure": "a calculated one from the Materials Project"}, "values": {"largest_longitudinal_e_C_per_m2": 0.21, "largest_longitudinal_d_pC_per_N": 3.8, "largest_shear_d_pC_per_N": 8.1, "size_of_hydrostatic_d_pC_per_N": 0.0, "largest_longitudinal_g_mV_m_per_N": 37.3, "largest_thickness_coupling_k2_percent": 0.4, "largest_shear_thickness_coupling_k2_percent": 1.8, "largest_clamped_film_e31f_C_per_m2": 0.24, "largest_harvesting_figure_GPa": 0.6, "e_C_per_m2": {"e14": -0.22, "e36": -0.1}, "d_pC_per_N": {"d14": -8.1, "d36": -3.3}, "elastic_constants_GPa": {"C11": 76.5, "C12": 52.6, "C13": 54.6, "C33": 83.0, "C44": 27.1, "C66": 30.7}}, "ground_state": {"method": "r²SCAN+rVV10", "program": "dft", "energy_above_hull_meV_per_atom": 21, "magnetic_order": "none"}, "notes_on_the_results": {"notes": ["The longitudinal e is largest in size along (x, y, z) = (0.58, 0.58, 0.58), at −0.21 C/m². Of that, +0.77 comes from the electrons with the atoms held, and −0.98 from the atoms' shifts.", "A plate's most nearly longitudinal thickness vibration has a coupling k² of up to 0.4%, with the plate's normal along (x, y, z) = (0.58, 0.58, 0.57). Along it, the static permittivity with the cell held is 11.2, and the stiffness against stretching is 100 GPa. A shear thickness vibration's k² is up to 1.8%, with the normal along the lattice's [110]. Its motion is along (x, y, z) = (0.00, 0.00, 1.00), with an e of 0.22 C/m² in size and a stiffness at zero field of 27.1 GPa. The static permittivity along that normal is 11.3.", "In a film that its substrate holds in the plane, the transverse coefficient e₃₁,f, which is the charge on its faces for a stretch in the plane, is up to 0.24 C/m² in size, with the film's normal along (x, y, z) = (0.57, 0.57, 0.59). With that normal, e₃₁,f is +0.24 C/m² for a stretch along (x, y, z) = (−0.42, −0.42, 0.80), against +0.16 for one across that. Of the +0.24, −0.73 comes from the electrons with the atoms held, and +0.97 from the atoms' shifts. The harvesting figure e₃₁,f²/ε is up to 0.6 GPa, with the normal along (x, y, z) = (0.57, 0.57, 0.60), where the film's relative permittivity is 11.3.", "In size, the largest longitudinal d is 3.8 pC/N, along (x, y, z) = (0.58, 0.58, 0.58). The largest voltage coefficient g of a plate with electrodes on its faces, which is d over the free crystal's permittivity, both along its normal, is 37.3 mV m/N, along (x, y, z) = (0.57, 0.57, 0.58). The largest shear coefficient of any cut is 8.1 pC/N in size, with the field along a, and the shear in the plane normal to the field. The crystal isn't polar, so an equal pressure on all sides gives no polarisation.", "The electrons' and the atoms' parts largely cancel, so e and the figures that follow from it are rough."]}, "run_times": {"this_property": ["r²SCAN+rVV10 finite-difference Γ-point phonons with their ground state (8 atoms, 200 k-points): 69 s on 16 vCPUs (AMD EPYC).", "r²SCAN DFPT permittivity and Born charges with their ground state (8 atoms, 200 k-points, further k-points of its own for the field's response): 41 s on 16 vCPUs (AMD EPYC).", "r²SCAN+rVV10 single point with Berry-phase polarisation (8 atoms, 8×8×8 k-mesh): 2.2 min on 4 vCPUs (AMD EPYC).", "r²SCAN+rVV10 single point with Berry-phase polarisation, 4 runs (8 atoms, 8×8×8 k-mesh): 45 to 74 s each on 16 vCPUs (AMD EPYC), summing to 4.0 min.", "Together these used 1.7 vCPU-hours."]}}